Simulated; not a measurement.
{"formula": "Sr2FeO4", "space_group": "I4/mmm", "property": "surface energy and work function", "of": {"face": "(0 0 1)", "termination": "O, with Sr at 0.16 Å beneath it as cut"}, "method": {"name": "r²SCAN on a slab", "program": "dft", "known_error": "In our r²SCAN tests on four faces of Fe and Ni, work functions were 0.25 to 1.0 eV too low, and Fe's mean surface energy matched measurement; other magnets' are untested."}, "notes": ["The slab was started in the crystal's magnetic order, and no other was tried at the face.", "The surface stress is rough: in our test on one face of a metal, it went from 0.8 to 1.9 N/m with the mesh and the thickness.", "The moments are sizes, for each element's outermost atoms, however deep those lie. Each is within a sphere whose radius is about 0.4 of its atom's shortest bond, so a change in that bond at the face changes the value by that alone.", "The cut breaks 13.6 Sr–O (2.50 Å) bonds per nm², for the two new faces together.", "The slab's atoms weren't shaken in DFT, so any distortion that orders the orbitals at the face may have been missed. In our tests with a U on six faces whose ions have a choice of orbitals, shaking lowered two surface energies, by 12 and 23%.", "The slab is bare and stoichiometric. A learned potential (PET-OMat) chose its cut and starting positions, from which r²SCAN relaxed it. A reconstruction may have been missed, and no other thickness was tried.", "The remaining notes are on the crystal's structure and ground state.", "Without a U, r²SCAN can turn an insulating oxide or halide with moments into a metal.", "r²SCAN can give a metal moments that are too large, or that the real one lacks, and can choose the wrong order."], "caution": "Some of these results are doubtful; see the notes after them.", "structure": {"cell": {"a": 3.842, "c": 12.369}, "sites": [["Sr", "4e", 0, 0, 0.3577], ["Fe", "2a", 0, 0, 0], ["O", "4c", 0, 0.5, 0], ["O", "4e", 0, 0, 0.1556]], "relaxed_in": "r²SCAN", "starting_structure": "a calculated one from the Materials Project", "slab": {"atoms": 14, "thickness_A": 12.4, "surface_cell": {"a": 3.84, "b": 3.84, "gamma": 90.0}}}, "values": {"surface_energy_J_per_m2": 0.65, "work_function_eV": 2.54, "tensile_surface_stress_averaged_over_directions_N_per_m": 1.3, "outer_atoms_move_out_from_slab_middle_A": {"O": -0.02}, "moment_within_spheres_of_topmost_atoms_μB": {"Fe": 3.07}, "their_moment_within_spheres_in_the_crystal_μB": {"Fe": 3.14}}, "ground_state": {"method": "r²SCAN", "program": "dft", "energy_above_hull_meV_per_atom": 0, "magnetic_order": "ferromagnetic", "kind_of_order_is_decided_in_this_method": false}, "notes_on_the_results": {"notes": ["In r²SCAN+U (U = 2.5 eV on Fe) the crystal is a metal. Here it's relaxed and cut without the U, which our slabs keep only for closed shells, or for magnets with a clear gap. The slab's d or f electrons may still have settled in other orbitals than the crystal's, which isn't checked directly.", "The remaining notes are on the crystal's structure and ground state.", "The magnetic order is undecided, since the lowest states are too close to rank with confidence."]}, "run_times": {"this_property": ["The learned potential PET-OMat, first guess at the structure, which DFT may not use (7 atoms): 11 s on 4 vCPUs (AMD EPYC).", "The learned potential PET-OMat, screening and relaxations of candidate slabs, 3 runs (at most 96 atoms): from 55 s (1 face) to 3.1 min (13 faces) on 16 vCPUs (AMD EPYC), summing to 5.1 min.", "r²SCAN relaxation in a fixed cell, 4 runs (spin-polarised, cell with vacuum): from 15 s (14 atoms, 100 k-points, 4 steps) to 2.2 min (42 atoms, 30 k-points, 8 steps) on 16 vCPUs (AMD EPYC), summing to 5.7 min.", "r²SCAN single point, 5 runs (spin-polarised): from 17 s (14 atoms, 225 k-points, cell with vacuum) to 2.2 min (42 atoms, 75 k-points, cell with vacuum) on 16 vCPUs (AMD EPYC), summing to 7.1 min.", "r²SCAN single point, 3 runs (7 atoms, spin-polarised): from 36 s (2,475 k-points) to 3.0 min (2,400 k-points) on 4 vCPUs, summing to 5.4 min.", "r²SCAN single point with band energies (28 atoms, 100 k-points, bands at 26 k-points, spin-polarised, cell with vacuum): 2.3 min on 16 vCPUs (AMD EPYC).", "Together these used 5.7 vCPU-hours.", "These runs were for 4 cuts of its faces together."]}}